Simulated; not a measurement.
{"formula": "RbF·H2O", "space_group": "Pnma", "property": "Bader charges", "method": {"name": "r²SCAN, with Bader's analysis of the density", "program": "our DFT code", "known_error": "In our tests on over 100 crystals, our DFT code's and VASP's mean charges of an element differed by 0.01 e in the median, and by about 0.3 e at most, in perchlorates, where our DFT code's match a calculation with all the electrons."}, "notes": ["A Bader charge is not an oxidation state: in a salt it's usually smaller, and in an alloy it also counts how the atoms share the space.", "Our own script averages the atoms' charges, and gives any maximum of the density on a bond between two like atoms of a non-metal or metalloid to those atoms.", "The remaining notes are on the crystal's structure and ground state.", "The gap in r²SCAN is typically 20 to 30% too narrow, by our tests."], "structure": {"cell": {"a": 7.994, "b": 4.172, "c": 8.284}, "sites": [["Rb", "4c", 0.2406, 0.25, 0.0472], ["O", "4c", 0.4942, 0.25, 0.7977], ["H", "8d", 0.0325, 0.0621, 0.7647], ["F", "4c", 0.398, 0.25, 0.3595]], "relaxed_in": "r²SCAN", "starting_structure": "a calculated one from the Materials Project"}, "values": {"mean_charges_e": {"Rb": 0.9, "O": -1.31, "H": 0.63, "F": -0.85}, "mean_basin_volumes_Å3": {"Rb": 26.4, "O": 21.4, "H": 1.5, "F": 16.9}}, "ground_state": {"method": "r²SCAN", "program": "our DFT code", "energy_above_hull_meV_per_atom": 0, "magnetic_order": "none"}, "notes_on_the_results": {"notes": ["The basins leave out 2% of the cell, where the density is under 0.001 electrons per bohr³."]}, "run_times": {"this_property": ["Our DFT code, r²SCAN single point with Bader charges (20 atoms, 160 k-points): 14 s on 4 vCPUs (AMD EPYC)."]}}